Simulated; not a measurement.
{"formula": "Fr2Rb5O2Br3", "space_group": "I4/mmm", "property": "relaxed structure and formation energy", "method": {"name": "r²SCAN+rVV10", "program": "dft", "known_error": "On compounds with a large volume per atom in our tests, it missed measured formation enthalpies by 0.06 eV per atom and volumes by 1.7% on average."}, "notes": ["The values with spin–orbit coupling rest on a further run, with no atom moved. All the others leave it out.", "The hull is built from a list of measured and predicted phases of these elements, in the same method. Most of those were relaxed by a learned potential and then loosely by DFT, which in a few left the potential's cell as it was.", "A label such as Rb1 counts that element's sites, in the structure's order.", "Our list of phases has no other structure of this formula, so none was compared.", "Nearly all the compounds of Fr from which the hull is built are copies of like elements' compounds, so a missing competing phase is likelier than usual.", "Francium has no stable isotope, so this crystal is radioactive."], "caution": "Some of these results are doubtful; see the notes after them.", "structure": {"cell": {"a": 5.456, "c": 28.695}, "sites": [["Fr", "4e", 0, 0, 0.1919], ["Rb", "2a", 0, 0, 0], ["Rb", "8g", 0, 0.5, 0.0916], ["O", "4e", 0, 0, 0.0958], ["Br", "2b", 0, 0, 0.5], ["Br", "4e", 0, 0, 0.3288]], "relaxed_in": "r²SCAN+rVV10", "before_relaxation": {"source": "a guess, made by putting other elements into another crystal's structure, with its cell estimated from like compounds, by learned potentials and a fit to DFT's volumes", "space_group": "I4/mmm", "cell": {"a": 5.557, "c": 29.134}, "sites": [["Fr", "4e", 0, 0, 0.1917], ["Rb", "2a", 0, 0, 0], ["Rb", "8g", 0, 0.5, 0.0928], ["O", "4e", 0, 0, 0.0966], ["Br", "2b", 0, 0, 0.5], ["Br", "4e", 0, 0, 0.3263]]}}, "values": {"formation_energy_eV_per_atom": -1.566, "energy_above_hull_meV_per_atom": 10, "band_gap_eV": 0.91, "gap_is_direct": true, "least_direct_gap_eV": 0.91, "density_g_per_cm3": 4.45, "volume_Å3_per_atom": 35.59, "magnetic_order": "none", "formation_energy_with_spin_orbit_eV_per_atom": -1.566, "band_gap_with_spin_orbit_eV": 0.91, "least_direct_gap_with_spin_orbit_eV": 0.91, "dimensions_of_bonding": 3, "is_polar": false, "nearest_neighbours_Å": {"Rb–O": 2.73, "Fr–O": 2.76, "Rb–Br": 3.56}, "neighbours": {"Fr": "1 O at 2.76 Å and 5 Br (4 at 3.90 and 1 at 3.93 Å) [FrOBr₅ octahedron, uneven bonds, angles 81 to 99°]", "Rb1": "2 O at 2.75 Å (180° apart), 8 Rb at 3.79 Å and 4 Br at 3.86 Å [RbO₂Br₄ octahedron, uneven bonds]", "Rb2": "2 O at 2.73 Å (175° apart), 4 Br (2 at 3.56 and 2 at 3.79 Å) and 6 Rb (2 at 3.79 and 4 at 3.86 Å) [RbO₂Br₄ octahedron, angles 84 to 100°]", "O": "5 Rb (4 at 2.73 and 1 at 2.75 Å) and 1 Fr at 2.76 Å", "Br1": "12 Rb (8 at 3.79 and 4 at 3.86 Å)", "Br2": "4 Rb at 3.56 Å and 5 Fr (4 at 3.90 and 1 at 3.93 Å)"}, "shortest_distances_of_other_pairs_Å": {"Fr–Rb": 3.97}, "lowest_mixture_of_other_formulas": [{"formula": "Rb3OBr", "space_group": "Pnma", "share_of_atoms": 0.417, "formation_energy_eV_per_atom": -1.483, "structure_is_by_analogy": true}, {"formula": "Rb6OBr4", "space_group": "R-3c", "share_of_atoms": 0.306, "formation_energy_eV_per_atom": -1.77, "structure_is_from": "the Materials Project"}, {"formula": "Fr3OBr", "space_group": "P6_3/mmc", "share_of_atoms": 0.278, "formation_energy_eV_per_atom": -1.5, "structure_is_by_analogy": true}], "energy_above_that_mixture_meV_per_atom": 10}, "notes_on_the_results": {"notes": ["DFT reaches this structure both by itself and after a learned potential has taken the relaxation's first steps. No distortion of lower symmetry was looked for, except any that an order of spins or orbitals brings, so the crystal may be unstable against one.", "The formation energy is relative to bcc Fr (a calculated form, as the solid has never been made), bcc Rb, O₂ molecules and solid Br₂.", "The relaxed crystal is itself among the listed phases, one built by analogy with a form of Cs₂Rb₅O₂Br₃.", "No moments survive from a start with parallel spins.", "The band gap is direct, at Γ.", "At its size, the gap in r²SCAN+rVV10 is typically 20 to 40% too narrow, by our tests, and can be under half the real one."]}, "run_times": {"relaxation_and_ground_state": ["The learned potential PET-MAD, first guess at the structure, which DFT may not use (12 atoms): 12 s on 4 vCPUs (AMD EPYC).", "r²SCAN+rVV10 single point, 3 runs (12 atoms, 25 k-points): from 29 s to 67 s (spin-polarised) on 4 vCPUs (Intel Xeon), summing to 2.5 min.", "r²SCAN+rVV10 relaxation, 2 runs (12 atoms): 30 s (100 k-points, 2 steps) and 85 s (49 k-points, 7 steps) on 16 vCPUs (Intel Xeon).", "r²SCAN+rVV10 relaxation (12 atoms, 25 k-points, 5 steps): 2.7 min on 4 vCPUs (Intel Xeon).", "r²SCAN+rVV10 single point with band energies (12 atoms, 64 k-points, bands at 46 k-points): 24 s on 16 vCPUs (Intel Xeon).", "r²SCAN+rVV10 single point with band energies (12 atoms, 64 k-points, bands at 6 k-points): 39 s on 4 vCPUs (Intel Xeon).", "r²SCAN+rVV10+SOC single point with band energies (12 atoms, 25 k-points, bands at 8 k-points): 49 s on 16 vCPUs (Intel Xeon).", "Together these used 74 vCPU-minutes."]}}